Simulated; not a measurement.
{"formula": "Tl2Ni3PtS6", "space_group": "P-3m1", "property": "band gap", "method": {"name": "HSE06, without phonons or spin–orbit coupling, but for the values that name the coupling", "program": "dft", "known_error": "In our tests on eight compounds of Cr, Fe, Co or Ni without moments, HSE06's gap was always wider than the measured one, by 0.5 to 2.3 eV, about as much as it lay above plain r²SCAN's."}, "notes": ["The change that spin–orbit coupling makes to the gap is from HSE06 made self-consistent with it."], "values": {"band_gap_eV": 1.57, "gap_type": "indirect", "valence_top_at": "M", "conduction_bottom_at": "H", "least_direct_gap_eV": 1.88, "least_direct_gap_at": "M", "band_gap_with_spin_orbit_eV": 1.53, "least_direct_gap_with_spin_orbit_eV": 1.89}, "structure": {"cell": {"a": 6.861, "c": 6.024}, "sites": [["Tl", "2d", "1/3", "2/3", 0.369], ["Ni", "3e", 0.5, 0, 0], ["Pt", "1a", 0, 0, 0], ["S", "6i", 0.1775, 0.8225, 0.8168]], "relaxed_in": "r²SCAN", "starting_structure": "a calculated one from the Open Quantum Materials Database"}, "ground_state": {"method": "r²SCAN", "program": "dft", "energy_above_hull_meV_per_atom": 7, "band_gap_eV": 0.54, "band_gap_with_spin_orbit_eV": 0.52, "magnetic_order": "none"}, "run_times": {"this_property": ["HSE06 single point with band energies, 2 runs (12 atoms): 17 s (18 k-points, bands at 1 k-point) and 71 s (80 k-points, bands at 5 k-points) on 16 vCPUs (Intel Xeon).", "HSE06+SOC single point with band energies (12 atoms, 18 k-points, bands at 1 k-point): 92 s on 16 vCPUs (Intel Xeon).", "Together these used 48 vCPU-minutes."]}}